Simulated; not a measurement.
{"formula": "BaMg2(PO4)2", "space_group": "R-3", "property": "refractive index and optical absorption", "method": {"name": "r²SCAN by independent particles, moved to HSE06's gap, without excitons, local fields, phonons or spin–orbit coupling", "program": "dft", "known_error": "In our tests on 54 crystals with direct gaps over 1.2 eV, it missed the refractive index measured below the gap by 3% on average, while Abbe numbers were about a quarter too high, and absorption near the edge was often only half the measured."}, "notes": ["The onsets share the error of HSE06's gap. In our tests on 19 crystals other than halides to which it gave over 6 eV, HSE06 missed the measured gap, mostly an edge of absorption, by 0.65 eV on average, and was usually too narrow.", "The remaining notes are on the crystal's structure and ground state.", "The gap in r²SCAN is typically 20 to 30% too narrow, by our tests."], "values": {"refractive_index_at_long_wavelengths": 1.65, "electronic_permittivity": 2.71, "refractive_index_at_589_nm": 1.66, "birefringence_at_long_wavelengths": 0.002, "birefringence_at_589_nm": 0.002, "abbe_number": 81, "onset_of_direct_absorption_at_1_per_μm_eV": 8.54, "onset_above_band_gap_eV": 1.07, "onset_of_direct_absorption_at_10_per_μm_eV": 8.74, "direct_absorption_at_589_nm_per_μm": 0, "efficiency_of_an_ideal_solar_cell_0.5_μm_thick_by_direct_absorption_percent": 0.0}, "structure": {"cell": {"a": 4.85, "c": 23.14}, "sites": [["Ba", "3a", 0, 0, 0], ["Mg", "6c", 0, 0, 0.1704], ["P", "6c", 0, 0, 0.4267], ["O", "6c", 0, 0, 0.3613], ["O", "18f", 0.0117, 0.3087, 0.551]], "relaxed_in": "r²SCAN", "starting_structure": "a calculated one from the Open Quantum Materials Database"}, "ground_state": {"method": "r²SCAN", "program": "dft", "energy_above_hull_meV_per_atom": 0, "magnetic_order": "none"}, "notes_on_the_results": {"notes": ["Every transition is moved up by 1.07 eV, which makes the least direct gap 7.48 eV, as in HSE06. That is also its band gap.", "The transition across r²SCAN's least direct gap, at Γ, is weak: its Kane energy 2|p|²/m is 0.05 eV, as a mean over polarisations (0.07 across c and 0.00 along c). That is summed over the 2 transitions within about 0.03 eV of the lowest. The first transition at that point whose mean Kane energy is 1 eV or more lies 1.11 eV higher.", "Direct absorption that is under 1 per μm, but can still matter in a thick piece, begins at the least direct gap of 7.48 eV.", "The polarisations' onsets lie close together: their spread, from where one reaches 1 per μm to where all do, is 0.06 eV.", "Up to 14 eV, the mean ε₂, smoothed, has peaks of 1.7 at 9.1 eV, 2.6 at 9.8 eV and 3.4 at 11.3 eV."]}, "run_times": {"this_property": ["HSE06 single point (13 atoms, 32 k-points): 5 s on 16 vCPUs (AMD EPYC).", "r²SCAN single point with independent-particle optics, 2 runs (13 atoms, 108 k-points): 10 s (1 k-point for the optics, 31 empty bands) and 6.1 min (44 empty bands) on 4 vCPUs (AMD EPYC).", "Together these used 26 vCPU-minutes."]}}